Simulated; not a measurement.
{"formula": "CeBiOS2", "space_group": "P4/nmm", "property": "orbital make-up of the electronic states", "method": {"name": "r²SCAN+rVV10, with Löwdin's projections of the states", "program": "our DFT code", "known_error": "In our tests on 61 crystals, our DFT code and VASP agreed within 0.05 eV on a centre and 1 point on a share nine times in ten, but another choice of orbitals often changes a share by 10 to 60% of itself, and typically moves a centre by 0.1 eV, or by 0.3 for an early metal's d and 0.7 for a metal's p."}, "notes": ["Our DFT code projects the states on free atoms' orbitals, made orthogonal by Löwdin's method, and our own script averages over energy, so counts and shares are approximate.", "A shell's centre is the mean energy of the middle 80% of its filled states, over all its element's atoms, and its marks are the means around their 10% and 90% points. Its count includes its share of the bonds, so a formally empty shell has one too.", "What a shell has below the lowest energy that is counted, as in the 2s bands of N, O and F, is left out, so its count can be short.", "Energies are from the Fermi level, and states are counted down to −12 eV, or −17 for Bi 6s. A shell may have gaps between its marks, so its centre is a mean and needn't be a level. Weight in a distant band can pull a mark far out, and the centre too.", "Densities of states are of both spins, and are converged to about 5%, except beside narrow peaks and in dips. Those at the Fermi level are averaged over about 0.1 eV, so beside a steep edge they take in its tail.", "The rest of the states lies in shells that aren't named, such as most elements' outer s, or in no orbital, as between the atoms. Most metals' empty p shells aren't projected on, so their neighbours' counts and shares take in part of that weight.", "The d shell of Ce is wide enough to take in part of the neighbours' states, so its weight in the filled states and at the Fermi level can be too high.", "These states are calculated without spin–orbit coupling, which would split Bi 6p and Ce 4f.", "The remaining notes are on the crystal's structure and ground state.", "r²SCAN leaves the 4f electron of trivalent Ce at the Fermi level, which can make an insulator a metal. A partly filled 4f shell has several states in r²SCAN, and a calculation can end in one that is up to 0.1 eV per atom above the lowest.", "r²SCAN+rVV10 can give a metal moments that are too large, or that the real one lacks, and can choose the wrong order."], "caution": "The crystal's structure or ground state is in some doubt; see the notes after the results.", "structure": {"origin_choice": 2, "cell": {"a": 3.995, "c": 13.593}, "sites": [["Ce", "2c", 0.25, 0.25, 0.0911], ["Bi", "2c", 0.25, 0.25, 0.6253], ["O", "2a", 0.75, 0.25, 0], ["S", "2c", 0.25, 0.25, 0.3855], ["S", "2c", 0.25, 0.25, 0.813]], "relaxed_in": "r²SCAN+rVV10", "starting_structure": "a calculated one from the Materials Project"}, "values": {"filled_shells": {"Ce 5d": {"electrons_per_atom": 1.3, "centre_eV": -4.58, "lower_mark_eV": -5.6, "upper_mark_eV": -2.9}, "Ce 4f": {"electrons_per_atom": 1.1, "centre_eV": -0.8, "lower_mark_eV": -4.1, "upper_mark_eV": 0.0}, "Bi 6s": {"electrons_per_atom": 1.9, "centre_eV": -11.43, "lower_mark_eV": -14.9, "upper_mark_eV": -4.6}, "Bi 6p": {"electrons_per_atom": 1.9, "centre_eV": -4.66, "lower_mark_eV": -6.3, "upper_mark_eV": -2.0}, "O 2p": {"electrons_per_atom": 4.7, "centre_eV": -4.34, "lower_mark_eV": -5.3, "upper_mark_eV": -3.0}, "S 3p": {"electrons_per_atom": 4.6, "centre_eV": -3.53, "lower_mark_eV": -5.7, "upper_mark_eV": -2.2}}, "states_at_the_fermi_level_per_eV_per_atom": 0.73, "mean_states_per_eV_per_atom_in_ranges_from_the_fermi_level": {"−1.5 to 0 eV": 0.13, "−0.3 to 0 eV": 0.65, "0 to 0.3 eV": 0.31, "0 to 1.5 eV": 1.03}, "shares_at_the_fermi_level_percent": {"Ce 4f": 82, "Bi 6p": 11, "S 3p": 2, "Ce 5d": 1, "O 2p": 1, "the rest": 3}, "states_at_the_fermi_level_per_eV_per_atom_of_its_element": {"Ce 5d": 0.046, "Ce 4f": 3.01, "Bi 6s": 0.006, "Bi 6p": 0.41, "O 2p": 0.037, "S 3p": 0.032}}, "ground_state": {"method": "r²SCAN+rVV10", "program": "our DFT code", "energy_above_hull_meV_per_atom": 6, "magnetic_order": "ferromagnetic", "kind_of_order_is_decided_in_this_method": false}, "notes_on_the_results": {"notes": ["Within 1.5 eV of the Fermi level the density of states, per eV and atom and averaged over about 0.1 eV, is highest (4.38) at the upper end of that range. Unaveraged, it is under 0.002, as in a gap or a very light band, from about −1.48 to −0.48 eV.", "The remaining notes are on the crystal's structure and ground state.", "The magnetic order is undecided, since the lowest states are too close to rank with confidence.", "A distortion to a lower symmetry strains the crystal by up to 0.4%, which is averaged out in the structure that is given."]}, "run_times": {"this_property": ["Our DFT code, r²SCAN+rVV10 single point with density of states, 2 runs (20 atoms, 720-point k-mesh for the density of states, spin-polarised): 3.5 min (135 k-points) and 5.5 min (364 k-points) on 16 vCPUs (AMD EPYC)."]}}